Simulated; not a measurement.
{"formula": "Ca2AuZn4Ge3", "space_group": "P-4m2", "property": "Mössbauer parameters", "of": {"nucleus": "197Au"}, "method": {"name": "r²SCAN", "program": "dft", "known_error": "Those of linear gold(I) were 11 to 38% too small, and those of square-planar gold(III) up to 1.9 mm/s off, most of all where the measured one is near zero."}, "notes": ["Spin–orbit coupling is left out, which can move the gradients at and beside Au. In our tests it moved some heavy elements' by next to nothing, and Bi's in Bi₂Se₃ by over half.", "The line was fitted to shifts from −1.47 to +2.45 mm/s, so one outside that range may be further off."], "structure": {"cell": {"a": 4.18, "c": 10.854}, "sites": [["Ca", "2g", 0, 0.5, 0.2508], ["Au", "1a", 0, 0, 0], ["Zn", "1c", 0.5, 0.5, 0.5], ["Zn", "1d", 0, 0, 0.5], ["Zn", "2g", 0, 0.5, 0.8601], ["Ge", "1b", 0.5, 0.5, 0], ["Ge", "2g", 0, 0.5, 0.6365]], "relaxed_in": "r²SCAN", "starting_structure": "a calculated one from the Alexandria database"}, "values": {"sites": {"Au": {"isomer_shift_mm_per_s": null, "quadrupole_splitting_mm_per_s": -1.61, "Vzz_1e21_V_per_m2": -15.2, "asymmetry": 0, "Vzz_axis": "along c"}}}, "ground_state": {"method": "r²SCAN", "program": "dft", "energy_above_hull_meV_per_atom": 26, "magnetic_order": "none"}, "notes_on_the_results": {"notes": ["The parameters are for atoms at rest. Velocities are for the γ ray of 77.3 keV. The splitting has the sign of eQVzz, for the ground level's tabulated quadrupole moment Q of +547 mb (Stone, IAEA, INDC(NDS)-0833, 2021).", "At Au the isomer shift comes out as +3.14 mm/s.", "At Au, a coarser mesh of k-points changes the quadrupole splitting by 0.14 mm/s.", "By Löwdin's projections in the DFT code, Au's d orbitals hold 9.69 electrons, and dxy + dx²−y² − (dxz + dyz)/2 − dz² is −0.01, with z along the axis of Vzz. These counts move charge from anions to cations, so they compare only between sites with like neighbours, and to about 0.03 electron. A positive imbalance makes Vzz more positive, but uneven p orbitals, which aren't counted, often outweigh it.", "The isomer shift is against a source in Pt, from the density at the nucleus by a straight line that is fitted to the measured shifts of 12 sites. It misses those by nearly a fifth of their range, so the shift isn't given as a value."]}, "run_times": {"this_property": ["r²SCAN single point with electric field gradients (10 atoms, 2,000 k-points): 2.9 min on 4 vCPUs (Intel Xeon).", "r²SCAN single point with electric field gradients on a coarser k-mesh as a check (10 atoms, 968 k-points): 60 s on 4 vCPUs (Intel Xeon).", "r²SCAN single point (10 atoms, 432 k-points): 35 s on 4 vCPUs (AMD EPYC).", "Together these used 18 vCPU-minutes."]}}